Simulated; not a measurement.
{"formula": "Hg2CdZnS4", "space_group": "I-42m", "property": "point defect", "of": {"defect": "La on Hg's site"}, "method": {"name": "HSE06 supercell at one k-point, with the atoms held where r²SCAN left them after a search in PBEsol, and corrected for its size", "program": "VASP 6.6.1, with our DFT code for the band gap and the permittivities, and pydefect 0.10.1 for the correction"}, "notes": ["Charges from +1 to −1 were calculated, in a supercell of 48 atoms whose images lie 10.8 Å apart. There, at one mean-value k-point, away from Γ, VASP relaxed nine defect structures with PBEsol, and then, with r²SCAN, the best at each charge that the defect held. A relaxation stops, often at its first step in the second functional, once it is predicted to gain under 4 meV more in the first or 8 meV in the second, and that gain is counted. One that runs out of steps may have up to 50 meV left. The size correction (after Kumagai and Oba) uses a static permittivity of 12.9 to 16.5 by axis.", "Only the nearest neighbours are listed, so longer bonds may be left out.", "A shallow level's depth isn't the hybrid's own, since the model takes its mass and permittivity from the study in r²SCAN."], "caution": "Some of these results are doubtful; see the notes after them.", "values": {"host_band_gap_eV": 1.37, "stable_charges": [1, 0], "transition_levels": [{"charges": "+1/0", "above_valence_band_eV": 1.37, "below_conduction_band_eV": 0.0, "kind": "shallow donor"}]}, "structure": {"cell": {"a": 5.783, "c": 11.514}, "sites": [["Hg", "4d", 0, 0.5, 0.25], ["Cd", "2a", 0, 0, 0], ["Zn", "2b", 0, 0, 0.5], ["S", "8i", 0.2349, 0.2349, 0.3835]], "relaxed_in": "r²SCAN", "starting_structure": "a calculated one from the Alexandria database"}, "ground_state": {"method": "r²SCAN", "program": "our DFT code", "energy_above_hull_meV_per_atom": 24, "magnetic_order": "none"}, "repeats": [{"of": "the study of a defect in HSE06", "report": ["Our DFT code repeated one HSE06 run for each charge that counts, on the structure that was picked from VASP's runs, with its own PAW files. Counting from the valence-band top, it has (+1/0) shallow, under 0.01 eV from the conduction-band bottom by a hydrogen-like model (shallow, under 0.01 eV from the conduction-band bottom by a hydrogen-like model). VASP's values are in brackets. Any hydrogen-like estimate comes from our DFT code's own mass. The gap, the step from the supercell's k-point to the true valence-band top and the permittivity weren't repeated. Our DFT code's orbitals weren't examined, so VASP's runs decide which states count. A shallow level is a hydrogen-like estimate, and the search for a deeper state wasn't repeated.", "VASP finds no acceptor level, and the states that our DFT code repeated give none.", "The repeat doesn't remove any doubt that the notes give."], "run_times": {"this_calculation": ["Our DFT code, HSE06 single point, 2 runs (48 atoms, 1 k-point): 40 s and 50 s (charged cell) on 16 vCPUs (AMD EPYC).", "pydefect, finite-size charge corrections: 2 s on 4 vCPUs (AMD EPYC).", "Our DFT code, r²SCAN single point with band energies (8 atoms, 5×5×5 k-mesh, bands at 26 k-points): 11 s on 4 vCPUs (AMD EPYC).", "Together these used 25 vCPU-minutes."]}}], "notes_on_the_results": {"notes": ["VASP then ran HSE06 on two of the defect's structures and on the perfect cell, with the atoms held. Those are the states that were stable in r²SCAN or might become so, with any other spin that lay lowest in PBEsol but that neither of the two could hold, and the hybrid hasn't tested any other charge. The valence-band top is the perfect cell's highest level, moved by r²SCAN's step from its k-point to the true top, and the gap of 1.4 eV is HSE06's by our DFT code. These values leave out spin–orbit coupling, which hardly changes the ground state's gap.", "As the Fermi level rises through the gap, the defect's charge goes from +1 to 0. (+1/0) is shallow: no deeper state of its electron was found, and a hydrogen-like model with a calculated band mass of 0.12 free-electron masses binds it by under 0.01 eV. No negative state was found to be stable in the gap.", "Counting from the valence-band top, the study from r²SCAN's energies, in the same gap, has (+1/0) shallow, under 0.01 eV from the conduction-band bottom by a hydrogen-like model.", "At a charge of +1, it has 4 S at 2.74 Å, where Hg had 4 S at 2.56 Å.", "In HSE06 some of the charge is in a band at a charge of 0, so that state is left out.", "Where La has a partly filled d or f shell, its levels are less sure, since its structures and spins come from semilocal functionals, and a hybrid too can misplace such a shell. At a charge of −1 the extra electrons spread widely from each of the search's usual starting structures that settled in PBEsol, whose conduction band lies too low. So three distorted starting structures were relaxed again at a k-point where that band lies 0.68 eV higher. None gave a settled structure with those electrons localised in the gap. A DX centre isn't ruled out.", "These further numbers aren't settled. A state at a charge of 0 isn't counted, since some of the charge is in a band. If it is counted, then by HSE06's own states, at +1 and 0, (+1/0) lies 0.92 eV inside the conduction band. The energy of so spread an electron depends on the cell. At its one k-point, the perfect crystal's lowest empty level lies 1.10 eV above the conduction-band bottom, and the electron gains up to 0.11 eV by exchange with itself.", "The remaining notes are on the crystal's structure and ground state.", "Without spin–orbit coupling, a narrow gap in r²SCAN of a compound of Sb, Te, Hg or Tl can be too wide as well as too narrow."], "on_the_method": {"known_error": "Twenty donors' levels were 0.13 eV from measured ones on average, but the eight deeper than 0.1 eV were 0.3 off and the worst 1.2."}}, "run_times": {"this_property": ["Our DFT code, HSE06 single point (8 atoms, 75 k-points): 32 s on 16 vCPUs (AMD EPYC).", "Our DFT code, r²SCAN single point with band energies (8 atoms, 5×5×5 k-mesh, bands at 4 k-points): 8 s on 4 vCPUs (AMD EPYC).", "Our DFT code, r²SCAN DFPT Γ-point phonons, permittivity and Born charges with their ground state (8 atoms, 200 k-points, further k-points of its own for the field's response): 52 s on 16 vCPUs (AMD EPYC).", "pydefect, finite-size charge corrections, 9 runs: 2 to 3 s each on 4 vCPUs (AMD EPYC), summing to 26 s.", "Its runs, timed or not, include those on the perfect crystal, and the semilocal search for the defect's structures."]}}